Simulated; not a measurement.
{"formula": "TiVW14", "space_group": "Cmmm", "property": "Bader charges", "method": {"name": "r²SCAN, with Bader's analysis of the density", "program": "our DFT code", "known_error": "In our tests on over 100 crystals, our DFT code's and VASP's mean charges of an element differed by 0.01 e in the median, and by about 0.3 e at most, in perchlorates, where our DFT code's match a calculation with all the electrons."}, "notes": ["Sites are numbered by element in the order of the structure's list, and are given only where an element's atoms differ by 0.05 e or more.", "A Bader charge is not an oxidation state: in a salt it's usually smaller, and in an alloy it also counts how the atoms share the space.", "Our own script averages the atoms' charges, and gives any maximum of the density on a bond between two like atoms of a non-metal or metalloid to those atoms.", "Electrons between the atoms, as in an electride, count as an atom's unless the density has a maximum there.", "The values leave out spin–orbit coupling."], "structure": {"cell": {"a": 6.313, "b": 8.931, "c": 8.912}, "sites": [["Ti", "2a", 0, 0, 0], ["V", "2b", 0.5, 0, 0], ["W", "2c", 0.5, 0, 0.5], ["W", "2d", 0, 0, 0.5], ["W", "4e", 0.25, 0.25, 0], ["W", "4f", 0.25, 0.25, 0.5], ["W", "8n", 0, 0.2496, 0.2479], ["W", "8o", 0.2518, 0, 0.2498]], "relaxed_in": "r²SCAN", "starting_structure": "a calculated one from the Alexandria database"}, "values": {"mean_charges_e": {"Ti": 1.26, "V": 0.84, "W": -0.15}, "charges_of_unlike_sites_e": {"W1": 0.02, "W2": 0.0, "W3": -0.39, "W4": -0.02, "W5": -0.12, "W6": -0.21}, "mean_basin_volumes_Å3": {"Ti": 9.3, "V": 10.4, "W": 16.5}}, "ground_state": {"method": "r²SCAN", "program": "our DFT code", "energy_above_hull_meV_per_atom": 14, "magnetic_order": "none"}, "run_times": {"this_property": ["Our DFT code, r²SCAN single point with Bader charges (16 atoms, 864 k-points): 53 s on 16 vCPUs (AMD EPYC)."]}}